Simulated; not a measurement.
{"formula": "Fe3CoB4", "space_group": "Pm", "property": "plasma frequency and Fermi velocity", "method": {"name": "r²SCAN", "program": "The DFT code and BoltzTraP2 26.3.1", "known_error": "In our tests on 28 metals, its plasma frequencies missed the measured ones by 13% in the median and were mostly too high, most of all in the magnets Fe and FeSn, at 1.7 and 2.6 times the measured."}, "notes": ["BoltzTraP2 interpolated the bands from 425 irreducible k-points. The sums over the Fermi surface are at 300 K, without spin–orbit coupling. The plasma frequency is Drude's, unscreened. All electrons are taken to have one mean free path λ, which isn't calculated. Correlations that make electrons heavier are left out.", "These are the figures of the magnetic order that is given, and can change much with that order.", "The remaining notes are on the crystal's structure and ground state.", "r²SCAN puts the magnetic metals Cr, Fe and Co too low in energy beside many of their compounds, so one that has been made can seem unstable, most of all where that element is among its competing phases.", "r²SCAN can give a metal moments that are too large, or that the real one lacks, and can choose the wrong order."], "values": {"plasma_frequency_eV": 1.96, "rms_fermi_velocity_1e5_m_per_s": 1.72, "resistivity_times_mean_free_path_1e-16_ohm_m2": 24.6, "lowest_plasma_frequency_eV": 1.18, "highest_plasma_frequency_eV": 2.43, "resistivity_times_mean_free_path_along_best_axis_1e-16_ohm_m2": 17.5, "resistivity_times_mean_free_path_along_worst_axis_1e-16_ohm_m2": 53.3}, "structure": {"cell": {"a": 4.012, "b": 2.949, "c": 5.389, "beta": 90.88}, "sites": [["Fe", "1a", 0, 0, 0], ["Fe", "1a", 0.2509, 0, 0.5112], ["Fe", "1b", 0.4905, 0.5, 0.8672], ["Co", "1b", 0.751, 0.5, 0.3609], ["B", "1a", 0.498, 0, 0.1586], ["B", "1a", 0.7544, 0, 0.6405], ["B", "1b", 0.2572, 0.5, 0.2259], ["B", "1b", 0.9825, 0.5, 0.715]], "relaxed_in": "r²SCAN", "starting_structure": "a calculated one from the Open Quantum Materials Database"}, "ground_state": {"method": "r²SCAN", "program": "dft", "energy_above_hull_meV_per_atom": 30, "magnetic_order": "antiferromagnetic"}, "notes_on_the_results": {"notes": ["The plasma frequency is 2.43 eV along b, 2.06 at 2° from the normal to the bc plane and 1.18 at 2° from c, with a root mean square of 1.96. On their own k-mesh, these sums have 0.39 states per eV and atom at the Fermi level.", "The resistivity times λ is 17.5 × 10⁻¹⁶ Ω m² along b, 21.6 at 4° from the normal to the bc plane and 53.3 at 4° from c, with a harmonic mean of 24.6."]}, "run_times": {"this_property": ["r²SCAN single point with band energies, 3 runs (16 atoms, 648 k-points, spin-polarised): from 39 s (bands at 150 k-points) to 64 s (bands at 425 k-points) on 16 vCPUs (AMD EPYC), summing to 2.6 min.", "BoltzTraP2, band interpolation and Boltzmann transport, 2 runs (16 atoms, 16 bands): 5 s (150 irreducible k-points) and 6 s (425 irreducible k-points) on 4 vCPUs (AMD EPYC).", "Together these used 42 vCPU-minutes."]}}